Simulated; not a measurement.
{"formula": "TlFe(AsO4)2", "space_group": "I-4m2", "property": "electric field gradients and quadrupole couplings", "method": {"name": "r²SCAN+U (U = 2.5 eV on Fe)", "program": "dft", "known_error": "In our tests on 74 crystals, none a known magnet or with a U, 83 quadrupole couplings lay typically 10% from the measured ones, but small ones can be far off, and in four salts with nearly degenerate d orbitals Fe's Mössbauer splittings were mostly 1.6 to 3 times too large."}, "notes": ["The gradients are for atoms at rest. Vzz is the tensor's principal value of largest size. A coupling is the size of eQVzz/h, for the isotope's tabulated quadrupole moment Q (Stone, IAEA, INDC(NDS)-0833, 2021). A site's number counts its element's sites in the structure's order.", "Spin–orbit coupling is left out, which can move the gradients at and beside Tl. In our tests it moved some heavy elements' by next to nothing, and Bi's in Bi₂Se₃ by over half.", "We haven't compared a gradient at Tl with measurement, so the known error doesn't cover it.", "The gradients are those of the magnetic state, whose order, uneven filling of the orbitals or slight distortion can give a site a gradient or an asymmetry that the structure's symmetry forbids. Where it makes a site's atoms differ, the largest is given. An NQR line leaves out the hyperfine field of that order, which would split it.", "The remaining notes are on the crystal's structure and ground state.", "In our tests on oxides, the gap in r²SCAN with a U missed measured ones by 0.5 eV on average, and was about as often too wide as too narrow.", "r²SCAN+U can choose the wrong magnetic order, or give one to a crystal that really has none."], "values": {"sites": {"Tl": {"Vzz_1e21_V_per_m2": 5.91, "asymmetry": 0.0}, "Fe": {"Vzz_1e21_V_per_m2": -1.51, "asymmetry": 0.01}, "As1": {"Vzz_1e21_V_per_m2": -1.05, "asymmetry": 0.02, "Vzz_axis": "along c", "isotope": "75As", "quadrupole_coupling_size_MHz": 7.86, "highest_NQR_line_MHz": 3.93}, "As2": {"Vzz_1e21_V_per_m2": -5.8, "asymmetry": 0.0, "Vzz_axis": "along c", "isotope": "75As", "quadrupole_coupling_size_MHz": 43.6, "highest_NQR_line_MHz": 21.8}, "O1": {"Vzz_1e21_V_per_m2": 13.7, "asymmetry": 0.44, "isotope": "17O", "quadrupole_coupling_size_MHz": 8.49, "highest_NQR_line_MHz": 2.46}, "O2": {"Vzz_1e21_V_per_m2": 13.0, "asymmetry": 0.61, "isotope": "17O", "quadrupole_coupling_size_MHz": 8.03, "highest_NQR_line_MHz": 2.27}}}, "structure": {"cell": {"a": 6.809, "c": 6.17}, "sites": [["Tl", "2a", 0, 0, 0], ["Fe", "2c", 0, 0.5, 0.25], ["As", "2b", 0, 0, 0.5], ["As", "2d", 0, 0.5, 0.75], ["O", "8i", 0.1918, 0, 0.6757], ["O", "8i", 0.3222, 0, 0.0596]], "relaxed_in": "r²SCAN+U (U = 2.5 eV on Fe)", "starting_structure": "a calculated one from the Alexandria database"}, "ground_state": {"method": "r²SCAN+U", "program": "dft", "energy_above_hull_meV_per_atom": 91, "magnetic_order": "antiferromagnetic"}, "notes_on_the_results": {"notes": ["By Löwdin's projections, As1's p orbital along the axis of Vzz holds 0.64 electrons, and the two across it 0.68 each on average; As2's p orbital along the axis of Vzz holds 0.65 electrons, and the two across it 0.68 each on average. These counts move charge from anions to cations, so they compare only between sites with like neighbours, and to about 0.03 electron. In our tests an imbalance of under 0.2 electron followed the gradient poorly."]}, "run_times": {"this_property": ["r²SCAN+U single point with electric field gradients (24 atoms, 128 k-points, spin-polarised): 66 s on 16 vCPUs (Intel Xeon).", "r²SCAN+U single point (24 atoms, 128 k-points, spin-polarised): 68 s on 16 vCPUs (Intel Xeon).", "Together these used 36 vCPU-minutes."]}}